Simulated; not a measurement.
{"formula": "MoZn6", "space_group": "Fm-3m", "property": "phonon-limited electrical resistivity", "method": {"name": "An attempt at harmonic phonons and their coupling to the electrons by linear response in r²SCAN, without spin–orbit coupling, and then at the Boltzmann equation, whose result our own script scales to the converged plasma energy", "program": "dft", "known_error": "In our tests it gave 0.35 to 1.6 times the measured resistivities of 37 compounds, and typically 0.85 times."}, "notes": ["The DFT code relaxed the crystal again in r²SCAN, where its volume is the same. Linear response gave its harmonic phonons and their coupling to the electrons, on a mesh that stands for a supercell 13 Å wide. The electrons' smearing of 0.4 eV, with which the phonons were calculated, can hide a weak charge-density wave. For the sums over the Fermi surface, the phonons and their coupling were interpolated onto a much denser mesh."], "caution": "Some of these results are doubtful; see the notes after them.", "structure": {"cell": {"a": 7.62}, "sites": [["Mo", "4a", 0, 0, 0], ["Zn", "24d", 0, 0.25, 0.25]], "relaxed_in": "r²SCAN", "starting_structure": "a calculated one from the Materials Project"}, "values": {"resistivity_300K_microohm_cm": null}, "ground_state": {"method": "r²SCAN", "program": "dft", "energy_above_hull_meV_per_atom": 4, "magnetic_order": "ferromagnetic"}, "notes_on_the_results": {"notes": ["No value is given. The ground state has moments, which a run in PBEsol didn't keep, and this calculation is of the crystal without them.", "The run's numbers follow all the same. They may be far off.", "By the Boltzmann equation, phonons give a perfect crystal 55.9 μΩ cm at 300 K.", "Carriers, in r²SCAN: a plasma energy of 2.77 eV, 0.73 states per eV per atom at the Fermi level, and a root mean square speed of 0.25 × 10⁶ m/s. The density of states is averaged over much less than 0.1 eV, and a mean over that range differs from it.", "Scattering: λ = 0.45, and λ_tr = 0.56 with each collision counted by how much it turns the current. Half of λ_tr comes from phonons under 18.0 meV. The lifetime, by Drude's formula, is 11.4 fs.", "In μΩ cm, the resistivity is 1207 λ_tr over the square of the plasma energy in eV, times 0.95 for how fully 300 K excites the phonons, and times 0.66 for the rest: the current favours the states that scatter least, and the bands change within kT of the Fermi level. With only the temperature and the phonons' excitation changed, as in Ziman's formula, it rises by 0.367% per K at 300 K, and falls to 8.3 μΩ cm at 77 K, where that formula errs high. Half of the resistivity at 77 K comes from phonons under 13.6 meV.", "The mean free path, weighted by the current, is 12.8 nm. A square wire 8 nm wide along an edge of the cubic cell would have 115 μΩ cm, if its walls scatter every electron diffusely. Wires in other directions may differ: in our two tests on cubic metals, they gave up to 7% more in NiAl, and about twice as much in ReO₃.", "By Drude's formula, the resistivity is scaled from the plasma energy on the Fermi surface's mesh to the converged one. The mean free path isn't scaled, and its change with the mesh isn't given. With an eighth of the points on the mesh for the Fermi surface, the resistivity comes out 2% lower, and the wire's differs by 9%. The full mesh's density of states is within 3% of the converged one. The phonons' own mesh wasn't refined. At q = (0.5, 0.5, 0.5) in the reciprocal axes of the cell that is given, where a distortion would double the primitive cell, the phonons are merely interpolated, so an instability there could be missed.", "The remaining notes are on the crystal's structure and ground state.", "DFT often gives a metal weak moments that the real one lacks, so this one's may not be real."]}, "run_times": {"this_property": ["r²SCAN single point, 2 runs (7 atoms): 6 s (5×5×5 k-mesh) and 8 s (9×9×9 k-mesh) on 4 vCPUs.", "r²SCAN relaxation (7 atoms, 7×7×7 k-mesh, 2 steps): 8 s on 4 vCPUs (AMD EPYC).", "r²SCAN DFPT electron–phonon coupling with its ground state, Boltzmann resistivity and Eliashberg equations (7 atoms, 432 k-points, 16-point q-mesh, 8,192-point fine k- and q-mesh): 88 min on 16 vCPUs (AMD EPYC).", "Together these used 23 vCPU-hours."]}}